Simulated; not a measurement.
{"formula": "Na2Al2Sb3", "space_group": "P2_1/c", "property": "Bader charges", "method": {"name": "r²SCAN+rVV10, with Bader's analysis of the density", "program": "our DFT code", "known_error": "In our tests on over 100 crystals, our DFT code's and VASP's mean charges of an element differed by 0.01 e in the median, and by about 0.3 e at most, in perchlorates, where our DFT code's match a calculation with all the electrons."}, "notes": ["Sites are numbered by element in the order of the structure's list, and are given only where an element's atoms differ by 0.05 e or more.", "A Bader charge is not an oxidation state: in a salt it's usually smaller, and in an alloy it also counts how the atoms share the space.", "Our own script averages the atoms' charges, and gives any maximum of the density on a bond between two like atoms of a non-metal or metalloid to those atoms.", "The values leave out spin–orbit coupling.", "The remaining notes are on the crystal's structure and ground state.", "Without spin–orbit coupling, a narrow gap in r²SCAN+rVV10 of a compound of Sb, Te, Hg or Tl can be too wide as well as too narrow.", "With spin–orbit coupling a gap in r²SCAN+rVV10 is usually too narrow, so it needn't be nearer the real one than the gap without."], "caution": "The crystal's structure or ground state is in some doubt; see the notes after the results.", "structure": {"cell": {"a": 14.086, "b": 7.217, "c": 15.299, "beta": 90.36}, "sites": [["Na", "4e", 0.061, 0.059, 0.0994], ["Na", "4e", 0.1489, 0.5636, 0.0214], ["Na", "4e", 0.3646, 0.0464, 0.0121], ["Na", "4e", 0.4202, 0.5385, 0.1135], ["Al", "4e", 0.092, 0.7289, 0.262], ["Al", "4e", 0.1872, 0.2119, 0.3393], ["Al", "4e", 0.3115, 0.735, 0.3324], ["Al", "4e", 0.4056, 0.2093, 0.2715], ["Sb", "4e", 0.0214, 0.0266, 0.3436], ["Sb", "4e", 0.1621, 0.549, 0.4051], ["Sb", "4e", 0.2464, 0.227, 0.1732], ["Sb", "4e", 0.2501, 0.6744, 0.6693], ["Sb", "4e", 0.3428, 0.0476, 0.4194], ["Sb", "4e", 0.4714, 0.5326, 0.3321]], "relaxed_in": "r²SCAN+rVV10", "starting_structure": "a measured one from the Crystallography Open Database"}, "values": {"mean_charges_e": {"Na": 0.84, "Al": 1.68, "Sb": -1.68}, "charges_of_unlike_sites_e": {"Al1": 1.64, "Al2": 1.7, "Al3": 1.7, "Al4": 1.69, "Sb1": -1.83, "Sb2": -1.89, "Sb3": -1.29, "Sb4": -1.32, "Sb5": -1.9, "Sb6": -1.87}, "mean_basin_volumes_Å3": {"Na": 10.9, "Al": 10.7, "Sb": 50.4}}, "ground_state": {"method": "r²SCAN+rVV10", "program": "our DFT code", "energy_above_hull_meV_per_atom": 1, "magnetic_order": "none"}, "notes_on_the_results": {"notes": ["The remaining notes are on the crystal's structure and ground state.", "The ground state's band edges weren't searched for again with spin–orbit coupling, so its gap with that may be too wide."]}, "run_times": {"this_property": ["Our DFT code, r²SCAN+rVV10 single point with Bader charges (56 atoms, 36 k-points): 51 s on 16 vCPUs (AMD EPYC)."]}}